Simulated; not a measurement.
{"formula": "Hg3Se2Cl2", "space_group": "I2_13", "property": "refractive index and optical absorption", "method": {"name": "r²SCAN+rVV10 by independent particles, moved to HSE06's gap, without excitons, local fields, phonons or spin–orbit coupling", "program": "dft", "known_error": "In our tests on 54 crystals with direct gaps over 1.2 eV, it missed the refractive index measured below the gap by 3% on average, while Abbe numbers were about a quarter too high, and absorption near the edge was often only half the measured."}, "notes": ["If p, d or f levels of Hg form a band edge, spin–orbit coupling mixes them, which can brighten a weak or forbidden transition, though not one that parity forbids.", "The onsets share the error of HSE06's gap. In our tests on 150 semiconductors to which it gave 1 to 4 eV, HSE06 missed the measured gap by 0.3 eV on average, and was up to about 1 eV too narrow in ionic ones.", "The remaining notes are on the crystal's structure and ground state.", "The gap in r²SCAN+rVV10 is typically 20 to 30% too narrow, by our tests."], "structure": {"cell": {"a": 9.058}, "sites": [["Hg", "12b", 0.3084, 0, 0.25], ["Se", "8a", 0.2768, 0.2768, 0.2768], ["Cl", "8a", 0.0189, 0.0189, 0.0189]], "relaxed_in": "r²SCAN+rVV10", "starting_structure": "a measured one from the Crystallography Open Database"}, "values": {"refractive_index_at_long_wavelengths": 2.4, "electronic_permittivity": 5.74, "refractive_index_at_589_nm": 2.54, "abbe_number": 12, "onset_of_direct_absorption_at_1_per_μm_eV": 3.24, "onset_above_band_gap_eV": 0.35, "onset_of_direct_absorption_at_10_per_μm_eV": 3.76, "direct_absorption_at_589_nm_per_μm": 0, "efficiency_of_an_ideal_solar_cell_0.5_μm_thick_by_direct_absorption_percent": 2.6}, "ground_state": {"method": "r²SCAN+rVV10", "program": "dft", "energy_above_hull_meV_per_atom": 0, "magnetic_order": "none"}, "notes_on_the_results": {"notes": ["Every transition is moved up by 0.66 eV, which makes the least direct gap 2.96 eV, as in HSE06. The band gap in HSE06 is 2.89 eV, and without phonons nothing is absorbed between the two.", "The transition across r²SCAN+rVV10's least direct gap, at Γ, is forbidden or nearly so: its Kane energy 2|p|²/m is under 0.01 eV. The first transition at that point whose mean Kane energy is 1 eV or more lies 0.38 eV higher.", "Up to 10 eV, the mean ε₂, smoothed, has peaks of 10 at 4.8 eV and 4.8 at 9.0 eV.", "Sunlight (AM1.5G) offers 2.5 mA/cm² above the band gap of 2.89 eV, of which a film 500 nm thick on a mirror, with no reflection at its front, absorbs 1.1 by direct transitions. With only the radiative loss of a perfect absorber with that gap, a film's efficiency would be 2.6%."]}, "run_times": {"this_property": ["HSE06 single point with band energies (14 atoms, 3×3×3 k-mesh, bands at 2 k-points): 34 s on 16 vCPUs (AMD EPYC).", "r²SCAN+rVV10 single point with independent-particle optics, 2 runs (14 atoms, 4×4×4 k-mesh): 26 s (1 k-point for the optics, 26 empty bands) and 4.2 min (67 empty bands) on 4 vCPUs (AMD EPYC).", "Together these used 27 vCPU-minutes."]}}